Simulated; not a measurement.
{"material": "amorphous In₆₁Zn₂₈Sn₁₁ oxide", "nominal_atomic_percent": {"In": 25.26, "O": 58.59, "Sn": 4.55, "Zn": 11.59}, "how_its_cells_were_made": "The learned potential PET-MAD-S 1.6 cooled 6 melts of about 102 atoms (starting temperature 3000 to 3500 K) at 70 to 640 K/ps, with its pressure corrected to DFT's, to 45% of their starting temperature, and then to 300 K in a few ps. VASP, in r²SCAN+rVV10 without spin, then relaxed each glass's atoms and volume at 0 K. Springs kept the hot anions from pairing. So fast a quench leaves more disorder than a real glass has, and the composition may really crystallise or unmix.", "cell": "Number 5 of 6. One cell's values scatter about the glass's.", "atoms_in_the_cell": {"In": 26, "O": 59, "Sn": 4, "Zn": 12}, "structure": {"method": "A learned potential's quench, last relaxed in r²SCAN+rVV10 by our DFT code.", "cubic_cell_side_angstrom": 10.882, "positions_angstrom": {"In": [[9.79, 8.16, 8.71], [5.58, 0.01, 4.72], [8.17, 8.75, 3.36], [3.8, 10.26, 9.41], [5.05, 9.22, 1.59], [5.03, 6.91, 3.91], [1.61, 10.13, 6.89], [9.7, 2.83, 0.01], [2.63, 9.59, 3.85], [10.5, 0.45, 8.96], [6.57, 7.78, 9.6], [5.43, 1.53, 1.85], [7.47, 8.01, 6.5], [0.85, 9.11, 0.54], [1.93, 3.54, 8.8], [10.77, 7.59, 4.48], [10.8, 2.54, 5.81], [0.09, 4.21, 2.76], [5.2, 5.2, 7.09], [3.42, 4.15, 1.35], [1.87, 6.99, 7.25], [2.49, 4.53, 4.95], [3.58, 6.88, 9.95], [2.15, 6.74, 2.28], [6.84, 0.22, 8.12], [1.71, 1.36, 0.81]], "O": [[9.79, 4.75, 10.24], [2.73, 0.62, 8.09], [6.91, 3.64, 8.89], [8.77, 9.48, 7.37], [6.28, 5.2, 3.26], [1.93, 5.63, 9.03], [5.27, 0.8, 6.6], [2.06, 7.47, 0.27], [8.47, 0.81, 9.47], [6.11, 9.12, 7.94], [6.61, 4.21, 6.0], [3.29, 5.83, 6.32], [1.6, 8.49, 5.57], [9.58, 3.8, 6.88], [4.35, 5.85, 0.72], [10.74, 6.96, 7.19], [1.49, 0.22, 2.77], [5.21, 6.32, 8.8], [6.48, 1.83, 3.66], [1.38, 5.0, 1.28], [0.56, 9.5, 8.66], [2.55, 0.5, 5.36], [3.14, 8.49, 8.12], [4.22, 3.38, 7.93], [0.15, 2.47, 1.58], [4.39, 9.15, 5.06], [7.94, 1.26, 6.73], [3.51, 5.35, 3.3], [3.67, 8.08, 2.73], [10.77, 0.63, 6.82], [10.5, 10.77, 0.19], [9.62, 1.33, 4.42], [0.94, 8.44, 2.69], [7.3, 6.26, 0.09], [1.8, 3.08, 6.79], [6.38, 8.03, 2.68], [4.8, 8.67, 10.47], [2.55, 10.48, 0.17], [9.19, 7.06, 2.66], [3.33, 2.23, 2.07], [5.6, 3.34, 0.73], [6.34, 10.76, 0.95], [9.97, 9.5, 4.56], [8.88, 10.32, 2.28], [8.25, 1.9, 1.13], [1.15, 3.08, 4.2], [5.73, 6.99, 5.92], [7.35, 9.78, 5.06], [9.04, 4.01, 3.34], [4.45, 10.8, 2.93], [10.41, 7.54, 10.61], [8.15, 8.94, 10.44], [8.75, 6.83, 5.25], [0.87, 5.81, 4.08], [3.97, 2.94, 4.96], [3.19, 2.99, 10.37], [8.13, 6.76, 8.22], [5.34, 0.92, 9.45], [0.51, 2.21, 9.67]], "Sn": [[9.07, 10.79, 5.81], [8.31, 10.81, 0.44], [3.56, 1.83, 6.64], [5.19, 2.91, 9.67]], "Zn": [[8.14, 5.65, 3.71], [8.38, 2.2, 3.09], [2.49, 1.68, 3.74], [6.15, 5.35, 1.31], [9.41, 5.65, 6.73], [5.83, 3.56, 4.38], [7.74, 3.13, 7.08], [10.53, 0.03, 3.09], [4.58, 8.46, 6.79], [8.03, 5.12, 9.52], [8.82, 7.27, 0.79], [0.56, 5.88, 10.52]]}}, "density": {"method": "The volume that VASP's r²SCAN+rVV10 gave after the learned potential's quench.", "known_error": "It was 4% from the measured density (root mean square) in 45 oxide glasses and dense films.", "g_per_cm3": 6.69}, "thermal_conductivity": {"method": "Calculated by the harmonic theory of Allen and Feldman, in r²SCAN+rVV10 without spin, by our plane-wave PAW DFT code. That relaxed the cell's atoms again at its volume, to 0.003 eV/Å, and found its force constants by perturbation theory, at 500 eV and Γ. They were interpolated to 4×4×4 wavevectors, with the long-ranged forces of the Born charges. A mode's diffusivity sums its couplings to the others by the heat flux, and we gave that sum's delta function a Gaussian's standard deviation of 0.96 meV, which is four spacings of the lower half of the modes. The modes have Bose–Einstein statistics, and the structure is frozen at every temperature. Anharmonicity, the long free paths of sound waves, any electrons' heat and a film's interfaces are left out.", "known_error": "It usually reads low, and it failed its check on films. For about 55 bulk oxide glasses at room temperature, it gave a median 0.8 of the measured value, and 0.65 to 1.1 for eight in ten. About a quarter of those were measured as diffusivities, which we multiplied by our own heat capacities. For 19 oxide and nitride films the median was 0.8 too, but that range was 0.5 to 1.6, and it predicted the changes between one laboratory's films no better than assuming none. In–Zn and In–Ga–Zn oxides read 0.45 to 0.75, and no oxide of Hf or Zr could be checked. Other temperatures are nearly unchecked, and the cold values can be much lower still, as Si₃N₄'s was at 100 K.", "at_300_k_w_per_m_k": 0.807, "along_x_y_and_z_at_300_k_w_per_m_k": [0.811, 0.819, 0.791], "by_temperature_w_per_m_k": {"100 K": 0.48, "150 K": 0.614, "200 K": 0.704, "250 K": 0.765, "300 K": 0.807, "400 K": 0.857, "500 K": 0.883, "600 K": 0.899}}, "dielectric_response": {"method": "Perturbation theory in r²SCAN+rVV10 by our DFT code, on a shifted 2×2×2 mesh, with the ions' part from the harmonic modes at Γ. One soft mode can dominate that part in a cell.", "known_error": "These weren't themselves checked against measurements. In 356 oxide cells both constants were a median 2% above those of a method in VASP, whose static constant erred by about 25% against measured oxides. That one was 1.6 to 1.8 times too high for five of nine films with much La or Zr, and only 0.4 to 0.6 of the four highest measured constants, those of Nb₂O₅, SrTa₂O₆, LaLuO₃ and a bismuth borate.", "electronic_dielectric_constant": 4.53, "static_dielectric_constant": 18.4, "mean_born_charges_e": {"In": 3.25, "O": -2.15, "Sn": 3.94, "Zn": 2.19}}, "notes_on_the_results": {"remarks": ["4 of the 6 melts showed Bragg peaks at first, and ended amorphous only when cooled again, faster."]}, "run_times": ["r²SCAN+rVV10 relaxation, perturbation theory with a field and Allen–Feldman sums in our DFT code (101 atoms): 815 s on 16 vCPUs (Intel Xeon)."]}